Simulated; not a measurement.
{"formula": "C7H15NaO7Te", "space_group": "P2_1", "property": "band gap under pressure", "method": {"name": "r²SCAN+rVV10, from cells of slightly less and more volume with the shape and atoms relaxed, at 0 K", "program": "dft", "known_error": "In our tests of r²SCAN on nine mostly stiff crystals without moments, the gap's dE/d ln V was on average 1.0 eV from the measured one and its dE/dP 7 meV per GPa, though a soft crystal's error per GPa can be many times that."}, "notes": ["Its molecules, chains or layers are only weakly bound to one another, so the modulus, and any slope per GPa, is rough.", "The slopes leave out spin–orbit coupling, which can change them.", "The remaining notes are on the crystal's structure and ground state.", "The gap in r²SCAN+rVV10 is typically 20 to 30% too narrow, by our tests."], "structure": {"cell": {"a": 6.781, "b": 4.931, "c": 17.009, "beta": 94.86}, "sites": [["Na", "2a", 0.1574, -0.013, 0.0115], ["H", "2a", 0.0121, 0.6125, 0.4601], ["H", "2a", 0.027, 0.6559, 0.8608], ["H", "2a", 0.0722, 0.3077, 0.4109], ["H", "2a", 0.0621, 0.0704, 0.6426], ["H", "2a", 0.0907, 0.9029, 0.1793], ["H", "2a", 0.0906, 0.025, 0.835], ["H", "2a", 0.1228, 0.6797, 0.7054], ["H", "2a", 0.2652, 0.4818, 0.0661], ["H", "2a", 0.2945, 0.4872, 0.9767], ["H", "2a", 0.3177, 0.9589, 0.8607], ["H", "2a", 0.2944, 0.7523, 0.4012], ["H", "2a", 0.3023, 0.3205, 0.7799], ["H", "2a", 0.4755, 0.1111, 0.4767], ["H", "2a", 0.4742, 0.8215, 0.1074], ["H", "2a", 0.4725, 0.1412, 0.1062], ["C", "2a", 0.039, 0.9682, 0.5856], ["C", "2a", 0.2495, 0.5869, 0.6813], ["C", "2a", 0.3108, 0.6667, 0.6084], ["C", "2a", 0.3529, 0.3818, 0.7238], ["C", "2a", 0.4224, 0.8435, 0.3774], ["C", "2a", 0.4773, 0.5464, 0.5796], ["C", "2a", 0.4833, 0.7588, 0.3049], ["O", "2a", 0.0842, 0.6288, 0.2312], ["O", "2a", 0.1015, 0.0642, 0.1445], ["O", "2a", 0.1829, 0.9465, 0.8775], ["O", "2a", 0.1903, 0.487, 0.0138], ["O", "2a", 0.2187, 0.8578, 0.5613], ["O", "2a", 0.4334, 0.4885, 0.1489], ["O", "2a", 0.4909, 0.9804, 0.0737], ["Te", "2a", 0.3207, 0.4378, 0.245]], "relaxed_in": "r²SCAN+rVV10", "starting_structure": "a measured one from the Crystallography Open Database"}, "values": {"gap_slope_with_pressure_meV_per_GPa": -118, "gap_slope_with_log_volume_eV": 2.29, "least_direct_gap_slope_with_log_volume_eV": 1.63, "hydrostatic_bulk_modulus_GPa": 19.4}, "ground_state": {"method": "r²SCAN+rVV10", "program": "dft", "energy_above_hull_meV_per_atom": 161, "band_gap_eV": 3.59, "band_gap_with_spin_orbit_eV": 3.59, "magnetic_order": "none"}, "notes_on_the_results": {"notes": ["With 2% less and more volume (steps of 0.02 in ln V), and the shape and atoms relaxed, the pressure changes by +0.42 and −0.36 GPa, which is a bulk modulus of 19.4 GPa. Each 1% of volume changes a by 0.28%, b by 0.36% and c by 0.37%, and the angles too.", "The r²SCAN+rVV10 gap changes by −46 meV when squeezed and by +45 meV when stretched, so dE/d ln V is 2.29 eV and dE/dP is −118.2 meV per GPa.", "The least direct gap changes by −33 meV when squeezed and by +32 meV when stretched, so its dE/d ln V is 1.63 eV and its dE/dP is −84.0 meV per GPa.", "The remaining notes are on the crystal's structure and ground state.", "Its volume ends 5% smaller than in the measured structure from which it began. The calculation leaves out thermal and zero-point expansion."]}, "run_times": {"this_property": ["r²SCAN+rVV10 relaxation in a fixed cell, 7 runs (62 atoms, 80 k-points): from 36 s (1 step) to 2.6 min (10 steps) on 16 vCPUs (AMD EPYC), summing to 12 min.", "r²SCAN+rVV10 single point with band energies, 3 runs (62 atoms, 18 k-points, bands at 40 k-points): 24 to 29 s each on 16 vCPUs (AMD EPYC), summing to 78 s.", "Together these used 3.5 vCPU-hours."]}}